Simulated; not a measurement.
{"series": "A free film of ZrO2 with faces that come from the fluorite cube's {111}, 6 layers of cations thick, at its crystal's own lattice, with 2 × (H2O taken up) on each face of the cell", "what_changes": "the phase and its face", "about": "These values are gathered from the members' own records, and the series may have further members that aren't given here. A pair of members is compared in the methods that have both. The methods disagree on it if two put it in opposite orders, each by more than any stated margin, and it's otherwise too close to tell if one is within that margin. Signs are counted likewise. A percentage is null where the mean size is within the margin. Agreement between methods doesn't show that they're right.", "quantities": [{"quantity": "the mean surface energy of its two faces, against free H2O at 0 K, in J/m²", "methods_and_checks": ["Single points, in VASP unless another code is named, on r²SCAN+rVV10 structures that the learned potential PET-MAD searched, at 0 K with static nuclei. One-shot HSE06 is HSE06's energy and levels on r²SCAN+rVV10's orbitals, without self-consistency. r²SCAN+rVV10's adsorption energies of water, with no vibrations, against 10 heats measured on oxides' powders: 39% off on average (our mark is 25%), and 10 are too large in size; the changes between them are 59% off (mark 50%), and 26 of 33 go the right way. This missed our marks. r²SCAN+rVV10's adsorption energies of water and ammonia, with no vibrations, against 6 from thermal desorption off single faces of TiO2 and MgO: 24% off on average (our mark is 25%), and 5 are too large in size; the changes between them are 40% off (mark 50%), and 6 of 6 go the right way. This met our marks. r²SCAN+rVV10's surface energies with water, against 7 measured on powders: 62% off on average (our mark is 25%), and 0 are too large in size; the changes between them are 92% off (mark 50%), and 13 of 17 go the right way. This missed our marks. A search with twice the effort, from another seed, found a lower form, by over 0.02 J/m², in 3 of 34 films with an ending or moved ions that keep their phase. The largest gain was 0.09 J/m², or 8% of their mean surface energy. The records give the forms so found, but a film with no such start may have missed as much."], "members": [{"member": "monoclinic (P2₁/c), (-111)", "r²SCAN+rVV10": 0.323, "r²SCAN": 0.203, "PBEsol": 0.167, "LDA": 0.115, "one-shot HSE06": 0.218}, {"member": "tetragonal (P4₂/nmc), (101)", "r²SCAN+rVV10": 0.431, "r²SCAN": 0.277, "PBEsol": 0.299, "LDA": 0.321, "one-shot HSE06": 0.301}], "agreement": {"margin": 0.02, "all methods": {"on_each_member's_sign": {"agree": 2, "disagree": 0}, "on_each_pair's_order": {"agree": 1, "disagree": 0}}, "r²SCAN against r²SCAN+rVV10": {"on_each_member's_sign": {"agree": 2, "disagree": 0}, "on_each_pair's_order": {"agree": 1, "disagree": 0}, "mean_difference": -0.137, "mean_absolute_difference_as_percent_of_the_mean_size": 36.3, "mean_absolute_difference_in_changes_between_members_as_percent_of_their_mean_size": 31.5}, "PBEsol against r²SCAN+rVV10": {"on_each_member's_sign": {"agree": 2, "disagree": 0}, "on_each_pair's_order": {"agree": 1, "disagree": 0}, "mean_difference": -0.144, "mean_absolute_difference_as_percent_of_the_mean_size": 38.2, "mean_absolute_difference_in_changes_between_members_as_percent_of_their_mean_size": 22.2}, "LDA against r²SCAN+rVV10": {"on_each_member's_sign": {"agree": 2, "disagree": 0}, "on_each_pair's_order": {"agree": 1, "disagree": 0}, "mean_difference": -0.159, "mean_absolute_difference_as_percent_of_the_mean_size": 42.2, "mean_absolute_difference_in_changes_between_members_as_percent_of_their_mean_size": 90.7}, "one-shot HSE06 against r²SCAN+rVV10": {"on_each_member's_sign": {"agree": 2, "disagree": 0}, "on_each_pair's_order": {"agree": 1, "disagree": 0}, "mean_difference": -0.118, "mean_absolute_difference_as_percent_of_the_mean_size": 31.2, "mean_absolute_difference_in_changes_between_members_as_percent_of_their_mean_size": 23.1}}}, {"quantity": "the film's energy over the compound's usual crystal, against free H2O at 0 K, in meV per cation", "methods_and_checks": ["Single points, in VASP unless another code is named, on r²SCAN+rVV10 structures that the learned potential PET-MAD searched, at 0 K with static nuclei. One-shot HSE06 is HSE06's energy and levels on r²SCAN+rVV10's orbitals, without self-consistency. r²SCAN+rVV10's adsorption energies of water, with no vibrations, against 10 heats measured on oxides' powders: 39% off on average (our mark is 25%), and 10 are too large in size; the changes between them are 59% off (mark 50%), and 26 of 33 go the right way. This missed our marks. r²SCAN+rVV10's adsorption energies of water and ammonia, with no vibrations, against 6 from thermal desorption off single faces of TiO2 and MgO: 24% off on average (our mark is 25%), and 5 are too large in size; the changes between them are 40% off (mark 50%), and 6 of 6 go the right way. This met our marks. r²SCAN+rVV10's surface energies with water, against 7 measured on powders: 62% off on average (our mark is 25%), and 0 are too large in size; the changes between them are 92% off (mark 50%), and 13 of 17 go the right way. This missed our marks. A search with twice the effort, from another seed, found a lower form, by over 0.02 J/m², in 3 of 34 films with an ending or moved ions that keep their phase. The largest gain was 0.09 J/m², or 8% of their mean surface energy. The records give the forms so found, but a film with no such start may have missed as much."], "members": [{"member": "monoclinic (P2₁/c), (-111)", "r²SCAN+rVV10": 74.5, "r²SCAN": 46.7, "PBEsol": 38.5, "LDA": 26.6, "one-shot HSE06": 50.3}, {"member": "tetragonal (P4₂/nmc), (101)", "r²SCAN+rVV10": 162.9, "r²SCAN": 145.3, "PBEsol": 149.4, "LDA": 130.7, "one-shot HSE06": 167.7}], "agreement": {"margin": 3.0, "all methods": {"on_each_member's_sign": {"agree": 2, "disagree": 0}, "on_each_pair's_order": {"agree": 1, "disagree": 0}}, "r²SCAN against r²SCAN+rVV10": {"on_each_member's_sign": {"agree": 2, "disagree": 0}, "on_each_pair's_order": {"agree": 1, "disagree": 0}, "mean_difference": -22.7, "mean_absolute_difference_as_percent_of_the_mean_size": 19.1, "mean_absolute_difference_in_changes_between_members_as_percent_of_their_mean_size": 11.5}, "PBEsol against r²SCAN+rVV10": {"on_each_member's_sign": {"agree": 2, "disagree": 0}, "on_each_pair's_order": {"agree": 1, "disagree": 0}, "mean_difference": -24.8, "mean_absolute_difference_as_percent_of_the_mean_size": 20.9, "mean_absolute_difference_in_changes_between_members_as_percent_of_their_mean_size": 25.5}, "LDA against r²SCAN+rVV10": {"on_each_member's_sign": {"agree": 2, "disagree": 0}, "on_each_pair's_order": {"agree": 1, "disagree": 0}, "mean_difference": -40.1, "mean_absolute_difference_as_percent_of_the_mean_size": 33.7, "mean_absolute_difference_in_changes_between_members_as_percent_of_their_mean_size": 17.8}, "one-shot HSE06 against r²SCAN+rVV10": {"on_each_member's_sign": {"agree": 2, "disagree": 0}, "on_each_pair's_order": {"agree": 1, "disagree": 0}, "mean_difference": -9.7, "mean_absolute_difference_as_percent_of_the_mean_size": 12.2, "mean_absolute_difference_in_changes_between_members_as_percent_of_their_mean_size": 32.8}}}, {"quantity": "the film's gap, in eV", "methods_and_checks": ["Single points, in VASP unless another code is named, on r²SCAN+rVV10 structures that the learned potential PET-MAD searched, at 0 K with static nuclei. One-shot HSE06 is HSE06's energy and levels on r²SCAN+rVV10's orbitals, without self-consistency. The crystals' ionisation energies in HSE06, one-shot or self-consistent, against 9 from photoemission on oxides and GaN: 7% off on average (our mark is 10%), and 3 are too large in size; the changes between them are 71% off (mark 50%), and 24 of 27 go the right way. This missed our marks. A search with twice the effort, from another seed, found a lower form, by over 0.02 J/m², in 3 of 34 films with an ending or moved ions that keep their phase. The largest gain was 0.09 J/m², or 8% of their mean surface energy. The records give the forms so found, but a film with no such start may have missed as much. With hydrogen on the faces, the levels depend on which of several nearly tied arrangements is lowest. In 33 of our first 94 watered films with several forms, those within 0.1 eV of each other differed by over 0.5 eV in the vacuum's step, and by up to 1.9 eV, or 30% of an ionisation energy. One-shot gaps are wider than self-consistent ones by 10% in TiO2, 32% in CeO2, and within 5% of them in our other compounds that had both."], "members": [{"member": "monoclinic (P2₁/c), (-111)", "r²SCAN+rVV10": 4.2, "one-shot HSE06": 5.37}, {"member": "tetragonal (P4₂/nmc), (101)", "r²SCAN+rVV10": 4.61, "one-shot HSE06": 5.9}], "agreement": {"margin": 0.05, "one-shot HSE06 against r²SCAN+rVV10": {"on_each_member's_sign": {"agree": 2, "disagree": 0}, "on_each_pair's_order": {"agree": 1, "disagree": 0}, "mean_difference": 1.23, "mean_absolute_difference_as_percent_of_the_mean_size": 27.9, "mean_absolute_difference_in_changes_between_members_as_percent_of_their_mean_size": 29.3}}}, {"quantity": "the crystal's ionisation energy through the film's faces, as their mean, in eV", "methods_and_checks": ["Single points, in VASP unless another code is named, on r²SCAN+rVV10 structures that the learned potential PET-MAD searched, at 0 K with static nuclei. One-shot HSE06 is HSE06's energy and levels on r²SCAN+rVV10's orbitals, without self-consistency. The crystals' ionisation energies in HSE06, one-shot or self-consistent, against 9 from photoemission on oxides and GaN: 7% off on average (our mark is 10%), and 3 are too large in size; the changes between them are 71% off (mark 50%), and 24 of 27 go the right way. This missed our marks. A search with twice the effort, from another seed, found a lower form, by over 0.02 J/m², in 3 of 34 films with an ending or moved ions that keep their phase. The largest gain was 0.09 J/m², or 8% of their mean surface energy. The records give the forms so found, but a film with no such start may have missed as much. With hydrogen on the faces, the levels depend on which of several nearly tied arrangements is lowest. In 33 of our first 94 watered films with several forms, those within 0.1 eV of each other differed by over 0.5 eV in the vacuum's step, and by up to 1.9 eV, or 30% of an ionisation energy. One-shot gaps are wider than self-consistent ones by 10% in TiO2, 32% in CeO2, and within 5% of them in our other compounds that had both."], "members": [{"member": "monoclinic (P2₁/c), (-111)", "r²SCAN+rVV10": 6.62, "one-shot HSE06": 7.35}, {"member": "tetragonal (P4₂/nmc), (101)", "r²SCAN+rVV10": 6.98, "one-shot HSE06": 7.69}], "agreement": {"margin": 0.05, "one-shot HSE06 against r²SCAN+rVV10": {"on_each_member's_sign": {"agree": 2, "disagree": 0}, "on_each_pair's_order": {"agree": 1, "disagree": 0}, "mean_difference": 0.72, "mean_absolute_difference_as_percent_of_the_mean_size": 10.6, "mean_absolute_difference_in_changes_between_members_as_percent_of_their_mean_size": 5.6}}}, {"quantity": "the energy of the change from the bare film, against free H2O at 0 K, in eV for each (H2O taken up)", "methods_and_checks": ["Single points, in VASP unless another code is named, on r²SCAN+rVV10 structures that the learned potential PET-MAD searched, at 0 K with static nuclei. One-shot HSE06 is HSE06's energy and levels on r²SCAN+rVV10's orbitals, without self-consistency. r²SCAN+rVV10's adsorption energies of water, with no vibrations, against 10 heats measured on oxides' powders: 39% off on average (our mark is 25%), and 10 are too large in size; the changes between them are 59% off (mark 50%), and 26 of 33 go the right way. This missed our marks. r²SCAN+rVV10's adsorption energies of water and ammonia, with no vibrations, against 6 from thermal desorption off single faces of TiO2 and MgO: 24% off on average (our mark is 25%), and 5 are too large in size; the changes between them are 40% off (mark 50%), and 6 of 6 go the right way. This met our marks. r²SCAN+rVV10's surface energies with water, against 7 measured on powders: 62% off on average (our mark is 25%), and 0 are too large in size; the changes between them are 92% off (mark 50%), and 13 of 17 go the right way. This missed our marks. A search with twice the effort, from another seed, found a lower form, by over 0.02 J/m², in 3 of 34 films with an ending or moved ions that keep their phase. The largest gain was 0.09 J/m², or 8% of their mean surface energy. The records give the forms so found, but a film with no such start may have missed as much."], "members": [{"member": "monoclinic (P2₁/c), (-111)", "r²SCAN+rVV10": -1.44, "r²SCAN": -1.296, "PBEsol": -1.266, "LDA": -1.631, "one-shot HSE06": -1.14}, {"member": "tetragonal (P4₂/nmc), (101)", "r²SCAN+rVV10": -1.464, "r²SCAN": -1.367, "PBEsol": -1.267, "LDA": -1.548, "one-shot HSE06": -1.222}], "agreement": {"margin": 0.03, "all methods": {"on_each_member's_sign": {"agree": 2, "disagree": 0}, "on_each_pair's_order": {"agree": 0, "disagree": 1}}, "r²SCAN against r²SCAN+rVV10": {"on_each_member's_sign": {"agree": 2, "disagree": 0}, "on_each_pair's_order": {"agree": 0, "disagree": 0, "too_close_to_tell": 1}, "mean_difference": 0.12, "mean_absolute_difference_as_percent_of_the_mean_size": 8.3, "mean_absolute_difference_in_changes_between_members_as_percent_of_their_mean_size": null}, "PBEsol against r²SCAN+rVV10": {"on_each_member's_sign": {"agree": 2, "disagree": 0}, "on_each_pair's_order": {"agree": 0, "disagree": 0, "too_close_to_tell": 1}, "mean_difference": 0.185, "mean_absolute_difference_as_percent_of_the_mean_size": 12.8, "mean_absolute_difference_in_changes_between_members_as_percent_of_their_mean_size": null}, "LDA against r²SCAN+rVV10": {"on_each_member's_sign": {"agree": 2, "disagree": 0}, "on_each_pair's_order": {"agree": 0, "disagree": 0, "too_close_to_tell": 1}, "mean_difference": -0.138, "mean_absolute_difference_as_percent_of_the_mean_size": 9.5, "mean_absolute_difference_in_changes_between_members_as_percent_of_their_mean_size": null}, "one-shot HSE06 against r²SCAN+rVV10": {"on_each_member's_sign": {"agree": 2, "disagree": 0}, "on_each_pair's_order": {"agree": 0, "disagree": 0, "too_close_to_tell": 1}, "mean_difference": 0.271, "mean_absolute_difference_as_percent_of_the_mean_size": 18.7, "mean_absolute_difference_in_changes_between_members_as_percent_of_their_mean_size": null}}}, {"quantity": "the mean surface stress, in N/m", "methods_and_checks": ["Single points, in VASP unless another code is named, on r²SCAN+rVV10 structures that the learned potential PET-MAD searched, at 0 K with static nuclei. One-shot HSE06 is HSE06's energy and levels on r²SCAN+rVV10's orbitals, without self-consistency. It hasn't been checked against measurements. A search with twice the effort, from another seed, found a lower form, by over 0.02 J/m², in 3 of 34 films with an ending or moved ions that keep their phase. The largest gain was 0.09 J/m², or 8% of their mean surface energy. The records give the forms so found, but a film with no such start may have missed as much."], "members": [{"member": "monoclinic (P2₁/c), (-111)", "r²SCAN+rVV10": 1.92}, {"member": "tetragonal (P4₂/nmc), (101)", "r²SCAN+rVV10": 3.2}]}]}